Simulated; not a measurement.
{"formula": "LuHS", "space_group": "P-6m2", "property": "orbital make-up of the electronic states", "method": {"name": "r²SCAN, with Löwdin's projections of the states", "program": "our DFT code", "known_error": "In our tests on 61 crystals, our DFT code and VASP agreed within 0.05 eV on a centre and 1 point on a share nine times in ten, but another choice of orbitals often changes a share by 10 to 60% of itself, and typically moves a centre by 0.1 eV, or by 0.3 for an early metal's d and 0.7 for a metal's p."}, "notes": ["Our DFT code projects the states on free atoms' orbitals, made orthogonal by Löwdin's method, and our own script averages over energy, so counts and shares are approximate.", "A shell's centre is the mean energy of the middle 80% of its filled states, over all its element's atoms, and its marks are the means around their 10% and 90% points. Its count includes its share of the bonds, so a formally empty shell has one too.", "Energies are from the valence-band top, and states are counted down to −12 eV, or −17 for Lu 5d and S 3p. A shell may have gaps between its marks, so its centre is a mean and needn't be a level. Weight in a distant band can pull a mark far out, and the centre too.", "The shares of the highest filled and the lowest empty state are means over any states that are degenerate with them. Those within 0.3 eV can differ, since a flatter band nearby can outweigh that state.", "The rest of the states lies in shells that aren't named, such as most elements' outer s, or in no orbital, as between the atoms. Most metals' empty p shells aren't projected on, so their neighbours' counts and shares take in part of that weight.", "The d shell of Lu is wide enough to take in part of the neighbours' states, so its weight in the filled states can be too high.", "r²SCAN puts Lu's filled 4f levels too high, so their centre is too shallow, and their share of the highest filled states can be too high.", "These states are calculated without spin–orbit coupling, which would split Lu 4f.", "The remaining notes are on the crystal's structure and ground state.", "The gap in r²SCAN is typically 20 to 30% too narrow, by our tests."], "structure": {"cell": {"a": 3.638, "c": 3.661}, "sites": [["Lu", "1a", 0, 0, 0], ["H", "1c", "1/3", "2/3", 0], ["S", "1f", "2/3", "1/3", 0.5]], "relaxed_in": "r²SCAN", "starting_structure": "a calculated one, made by putting other elements into a structure from the Materials Project or the Crystallography Open Database and relaxing it with the learned potential PET-OMat"}, "values": {"filled_shells": {"Lu 5d": {"electrons_per_atom": 2.1, "centre_eV": null, "lower_mark_eV": null, "upper_mark_eV": -1.8}, "Lu 4f": {"electrons_per_atom": 14.0, "centre_eV": -4.31, "lower_mark_eV": -4.4, "upper_mark_eV": -4.2}, "H 1s": {"electrons_per_atom": 1.1, "centre_eV": -3.9, "lower_mark_eV": -5.9, "upper_mark_eV": -1.6}, "S 3p": {"electrons_per_atom": 4.6, "centre_eV": -3.25, "lower_mark_eV": -5.4, "upper_mark_eV": -1.8}}, "shares_within_0.3_eV_of_the_valence_band_top_percent": {"S 3p": 46, "H 1s": 35, "Lu 5d": 13, "Lu 4f": 4, "the rest": 2}, "shares_within_0.3_eV_of_the_conduction_band_bottom_percent": {"Lu 5d": 60, "H 1s": 11, "S 3p": 2, "Lu 4f": 1, "the rest": 26}, "shares_of_the_highest_filled_state_percent": {"S 3p": 49, "H 1s": 38, "Lu 5d": 7, "Lu 4f": 4, "the rest": 2}, "shares_of_the_lowest_empty_state_percent": {"Lu 5d": 62, "H 1s": 11, "Lu 4f": 1, "the rest": 27}}, "ground_state": {"method": "r²SCAN", "program": "our DFT code", "energy_above_hull_meV_per_atom": 0, "magnetic_order": "none"}, "notes_on_the_results": {"notes": ["Part of Lu 5d lies far down, among the s bands, which pull its lower mark down to −11.3 eV, and can pull its centre too, which comes out at −4.07 eV, so neither is given as a value."]}, "run_times": {"this_property": ["Our DFT code, r²SCAN single point with density of states (3 atoms, 448 k-points, 4,860-point k-mesh for the density of states): 13 s on 4 vCPUs (Intel Xeon)."]}}